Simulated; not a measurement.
{"title": "Co-reactant's ligand exchange, on α-cristobalite SiO₂(101) with 4.9 single silanols per nm²: first ZrCl₄ binds at O–H and loses Cl as HCl; and in this step H₂S replaces the grafted group's Cl with SH, releasing HCl", "sort": "co-reactant's ligand exchange", "process": "Steps of this sort occur in a co-reactant's half-cycle of atomic layer deposition. These molecules and this surface are one of many combinations that were calculated for comparison, and need not be a working process.", "equation": "O–ZrCl₃* + H₂S → O–ZrCl₂(SH)* + HCl", "notation": "A star marks what is bound to the surface. The atoms before a grafted atom count the surface's hydrogens that its ligands have taken, and it may be bonded to more.", "surface": "α-cristobalite SiO₂(101) with 4.9 single silanols per nm², carrying the product of O–H* + ZrCl₄ → O–ZrCl₃* + HCl. Its Zr atom is bonded to one O and one OH of the face's own", "molecules": ["ZrCl₄, zirconium tetrachloride", "H₂S, hydrogen sulfide", "HCl, hydrogen chloride"], "series": [{"series": "on α-cristobalite SiO₂(101) with 4.9 single silanols per nm²: first MCl₄ binds at O–H and loses Cl as HCl; and in this step H₂S replaces the grafted group's Cl with SH, releasing HCl", "what_changes": "the central atom M", "here": "Zr"}, {"series": "on α-cristobalite SiO₂(101) with 4.9 single silanols per nm²: first ZrL₄ binds at O–H and loses L as HL; and in this step H₂S replaces the grafted group's L with SH, releasing HL", "what_changes": "the ligand L", "here": "Cl"}, {"series": "on α-cristobalite SiO₂(101) with 4.9 single silanols per nm²: first ZrCl₄ binds at O–H and loses Cl as HCl; and in this step HY replaces the grafted group's Cl with Y, releasing HCl", "what_changes": "the molecule HY", "here": "H₂S"}], "method": {"slab": "The slab was cut from the bulk crystal, with two sheets of tetrahedra. Its lowest layers are held at the bulk's places, and their cut bonds are capped with H. Its top was annealed with the learned potential PET-MAD-S 1.6, and r²SCAN+rVV10 then chose among several forms. The cell has r²SCAN+rVV10's own lattice constants. For this record DFT relaxed all but the 40 held atoms of the slab's 115 (ZrSi₃₂H₁₅O₆₄Cl₃), in a periodic cell of 12.86 by 12.86 Å at 99° (1.63 nm²) that is 25 Å high. Any DFT that went into making the slab beforehand, as for its lattice constants, was done in our DFT code, another plane-wave PAW code.", "dft": "Plane-wave PAW DFT in VASP 6.6.1, with a cutoff of 500 eV, the Γ point alone, Gaussian smearing of 0.01 eV and a dipole correction. Each gas is one molecule in a box, at the same cutoff. The PAW datasets are VASP's Cl_h, H_GW, O_GW_new, S_h, Si and Zr_sv_GW, whose projectors are applied in real space on slabs. Structures were converged on r²SCAN+rVV10's own forces, to 0.03 eV/Å unless a doubt says otherwise, by our optimiser, in which a learned potential only chooses the next point. Each energy is then a single point from a fresh start, with its total moment held at a whole number. Where a closed shell on a slab had orbitals that polarise easily, or a narrow gap, a start with opposed moments was tried too, and a triplet if that won, if the gap was narrow or, in r²SCAN+rVV10, if one atom had filled and empty levels close together. A molecule with a small gap was tried at other total moments. Other methods began from r²SCAN+rVV10's moments, and on a slab kept an open shell's total. The lowest state is given, and that search can miss a lower one. The values in HSE06-D3(BJ), rev-vdW-DF2 and RPBE are such single points on r²SCAN+rVV10's structures, and not those methods' own minima or saddles. RPBE has no dispersion term, so can put a state that dispersion binds, as it does a large adsorbed molecule, far too high. Short launches in RPBE start each run, seed its spins, and print the charges of r²SCAN+rVV10's orbitals, which they then hold still. Their energies and forces, of which VASP can warn, aren't used.", "search": "Paths were searched with the potential PET-MAD (PET-MAD-S 1.6, learned from r²SCAN without spin), with D3(BJ) added. From 8 choices of reacting atoms it relaxed 203 poses with the bonds half made, tried to climb from 26 of them to saddles, and drove the bonds from 20 other starts, and found 34 paths, repeats included. The choices were of these sorts: at the grafted Zr, with the molecule's hydrogen going straight to the Cl; at the grafted Zr, with the molecule's proton passed on by an OH bonded to one Si; at the grafted Zr, with the molecule's proton passed on by an OH bonded to one Si and one Zr. A second learned potential made 154 further searches for saddles and relaxed 200 poses of the adsorbed gas. 8 of the lowest paths were then tried in DFT. The record gives one that runs downhill from the gas if there is one, and otherwise the lowest, preferring those without side reactions. Each saddle has a negative curvature in DFT, and was followed down on both sides. A lower path, or another reaction altogether, may exist. Any barrier between the gas and the path's start wasn't searched for in DFT.", "zero_point_terms": "They are harmonic, from the vibrations of 10 atoms at and around the reacting bonds, with all the others held. Each is for r²SCAN+rVV10's own states, and needn't suit a method whose value is between others. DFT's are from central differences of 0.03 Å, which soften the turning of an X–H, so that a free H₂'s or HF's reads up to about 200i cm⁻¹. "}, "known_errors": ["This sort of step missed our check against measurements. Against 4 measured apparent activation energies, of silanes with silica's OH and of water with Al–CH₃, with zero-point terms added, r²SCAN+rVV10 was off by 0.27 eV on average (31% of their mean size), and too low in 2. On the same structures the error was 0.26 eV (30%) in HSE06-D3(BJ), 0.28 eV (33%) in rev-vdW-DF2, 0.48 eV (56%) in RPBE. Of 5 differences over 0.3 eV between those cases, r²SCAN+rVV10 had the right sign in 3, and was off by 0.45 eV (55%) on average. One reference was measured in supercritical CO₂, and one is our slope through two measured rates. No barrier of a metal precursor, or on a nitride, was checked. As a rough test of energies, one molecule's ligand exchanges in r²SCAN+rVV10 released this share of a whole cycle's measured heat, which includes the film's condensation: 72% for Al₂O₃. These checks, and any counts of repeated searches, are from calculations in our DFT code, another code. On our DFT code's structures for 81 cases, VASP's barriers and energies differed from that code's by a mean 0.016 eV in r²SCAN+rVV10 (1.4% of their mean size), by 0.009 eV or less in HSE06-D3(BJ) and RPBE (under 1%), and by 0.031 eV in rev-vdW-DF2 (3%). In the 38 quickest of 64 cases that were repeated whole, r²SCAN+rVV10's values differed by a median 0.013 eV (1%). But three of those searches ended with another path or site, and had values up to fourfold, or 1.5 eV, apart.", "In 97 random steps of this kind, searched with one potential, a second search with twice the tries found a path more than 0.1 eV lower, or one with no barrier, in 16, where barriers averaged 0.9 eV. Three slower ones hadn't ended, and neither search can find a mechanism that wasn't among its routes.", "In our DFT code, a finer k-mesh moved barriers and reaction energies by under 0.01 eV on average (under 1%), and by 0.17 eV at most.", "Energies are electronic ones, extrapolated to no smearing, with no zero-point, thermal or entropy terms and no spin–orbit coupling. They hold for this slab and coverage, and the slab's size wasn't varied for this case."], "reacting_bonds": {"site_and_mechanism": "at the grafted Zr, with the molecule's hydrogen going straight to the Cl", "bonds_to_form": ["H117–Cl114", "Zr112–S116"], "bonds_to_break": ["S116–H117"], "bonds_free_to_break_or_stay": ["Zr112–Cl114"]}, "outcome": "One saddle was found on the path. The path's largest rise is from the path's start to the products apart.", "values": [{"quantity": "barrier", "definition": "The energy of the saddle less that of the path's start.", "eV": {"r²SCAN+rVV10": 0.97, "HSE06-D3(BJ)": 0.98, "rev-vdW-DF2": 0.92, "RPBE": 0.91}, "agreement": "The slab's 3 methods with dispersion span 0.06 eV, or 6% of r²SCAN+rVV10's value.", "zero_point_term_to_add_eV": {"r²SCAN+rVV10": -0.07}}, {"quantity": "saddle's energy from the gas", "definition": "The energy of the saddle less that of the reactants apart. It's negative where the saddle lies below the gas's level.", "eV": {"r²SCAN+rVV10": 0.44, "HSE06-D3(BJ)": 0.48, "rev-vdW-DF2": 0.43, "RPBE": 0.9}, "agreement": "The slab's 3 methods with dispersion agree on the sign, and span 0.05 eV, or 11% of r²SCAN+rVV10's value. RPBE, without dispersion, has the same sign as r²SCAN+rVV10.", "zero_point_term_to_add_eV": {"r²SCAN+rVV10": 0.01}}, {"quantity": "reverse barrier", "definition": "The energy of the saddle less that of the path's end.", "eV": {"r²SCAN+rVV10": 0.11, "HSE06-D3(BJ)": 0.19, "rev-vdW-DF2": 0.12, "RPBE": 0.26}, "agreement": "The slab's 3 methods with dispersion span 0.08 eV, or 73% of r²SCAN+rVV10's value.", "zero_point_term_to_add_eV": {"r²SCAN+rVV10": -0.02}}, {"quantity": "largest rise", "definition": "Each method's own largest rise from one state to a later one, between the reactants and the products, among the states that it calculated. In r²SCAN+rVV10 it's from the path's start to the products apart.", "eV": {"r²SCAN+rVV10": 1.21, "HSE06-D3(BJ)": 1.14, "rev-vdW-DF2": 1.14, "RPBE": 0.91}, "agreement": "The slab's 3 methods with dispersion span 0.07 eV, or 6% of r²SCAN+rVV10's value.", "zero_point_term_to_add_eV": {"r²SCAN+rVV10": -0.09}}, {"quantity": "adsorption energy", "definition": "The energy of the path's start less that of the reactants apart. It's negative where the gas binds, before it reacts. Only places near the reacting sites were searched.", "eV": {"r²SCAN+rVV10": -0.53, "HSE06-D3(BJ)": -0.51, "rev-vdW-DF2": -0.49, "RPBE": -0.01}, "agreement": "The slab's 3 methods with dispersion agree on the sign, and span 0.04 eV, or 8% of r²SCAN+rVV10's value.", "zero_point_term_to_add_eV": {"r²SCAN+rVV10": 0.08}}, {"quantity": "reaction energy", "definition": "The energy of the products apart less that of the reactants apart. It's negative where the step releases energy. The surface after was relaxed from this path's end, and may not be in its lowest form.", "eV": {"r²SCAN+rVV10": 0.68, "HSE06-D3(BJ)": 0.64, "rev-vdW-DF2": 0.65, "RPBE": 0.68}, "agreement": "The slab's 3 methods with dispersion agree on the sign, and span 0.04 eV, or 6% of r²SCAN+rVV10's value. RPBE, without dispersion, has the same sign as r²SCAN+rVV10.", "zero_point_term_to_add_eV": {"r²SCAN+rVV10": -0.01}}, {"quantity": "reaction energy to the lowest product found", "definition": "The same equation's energy, to the lowest product of a separate search over sites and conformers, which a learned potential proposed and DFT relaxed. No path to that product was calculated. This case's series take this value. Its route or site, before it relaxed: at the grafted Zr, with the molecule's hydrogen going straight to the Cl. In it Zr112 is bonded to O98, Cl113, O104, Cl114 and S116; S116 is bonded to H118 and Zr112.", "eV": {"r²SCAN+rVV10": 0.6, "HSE06-D3(BJ)": 0.55, "rev-vdW-DF2": 0.57, "RPBE": 0.59}, "agreement": "The slab's 3 methods with dispersion agree on the sign, and span 0.05 eV, or 8% of r²SCAN+rVV10's value. RPBE, without dispersion, has the same sign as r²SCAN+rVV10."}, {"quantity": "reaction energy before anything leaves", "definition": "The energy of the path's end less that of the reactants apart.", "eV": {"r²SCAN+rVV10": 0.33, "HSE06-D3(BJ)": 0.29, "rev-vdW-DF2": 0.31, "RPBE": 0.64}, "agreement": "The slab's 3 methods with dispersion agree on the sign, and span 0.04 eV, or 12% of r²SCAN+rVV10's value. RPBE, without dispersion, has the same sign as r²SCAN+rVV10.", "zero_point_term_to_add_eV": {"r²SCAN+rVV10": 0.04}}, {"quantity": "desorption energy of what leaves", "definition": "The energy of the products apart less that of the path's end. It includes the surface's relaxation afterwards, and no barrier to it was searched for.", "eV": {"r²SCAN+rVV10": 0.35, "HSE06-D3(BJ)": 0.35, "rev-vdW-DF2": 0.34, "RPBE": 0.04}, "agreement": "The slab's 3 methods with dispersion agree on the sign, and span 0.01 eV, or 3% of r²SCAN+rVV10's value. RPBE, without dispersion, has the same sign as r²SCAN+rVV10.", "zero_point_term_to_add_eV": {"r²SCAN+rVV10": -0.05}}], "rate_constants": {"about": "log₁₀ of rates in s⁻¹ over one saddle at one site, by harmonic transition-state theory. Each takes its method's energies, and r²SCAN+rVV10's quantum vibrations of the atoms that the zero-point terms cover, with those under 50 cm⁻¹ raised to that. The spread is that of the methods with dispersion. It isn't the whole error, since tunnelling, other paths, anharmonic motion and the other atoms' entropy are left out. None is given where a barrier is too low for the theory, or from a molecule that the method binds by under 3kT. They haven't been checked against measurements, and aren't rates of growth or etching.", "tables": [{"of": "From the gas over the saddle. It's for a free site and an ideal gas at 1 Torr, and holds while adsorbed molecules mostly desorb again. None is given where they would mostly fill the site. The products lie above this saddle, so the whole step can be far slower.", "rates": [{"celsius": 100, "log10_per_second": {"r²SCAN+rVV10": -4.5, "HSE06-D3(BJ)": -5.0, "rev-vdW-DF2": -4.4, "RPBE": -10.8}, "spread_in_decades": 0.6}, {"celsius": 200, "log10_per_second": {"r²SCAN+rVV10": -3.2, "HSE06-D3(BJ)": -3.7, "rev-vdW-DF2": -3.1, "RPBE": -8.2}, "spread_in_decades": 0.6}, {"celsius": 300, "log10_per_second": {"r²SCAN+rVV10": -2.4, "HSE06-D3(BJ)": -2.7, "rev-vdW-DF2": -2.3, "RPBE": -6.5}, "spread_in_decades": 0.4}, {"celsius": 400, "log10_per_second": {"r²SCAN+rVV10": -1.8, "HSE06-D3(BJ)": -2.1, "rev-vdW-DF2": -1.7, "RPBE": -5.2}, "spread_in_decades": 0.4}]}, {"of": "From the path's start over the saddle. The molecule can desorb instead, so this doesn't rank gases by how readily they react. The products lie above this saddle, so the whole step can be far slower.", "rates": [{"celsius": 100, "log10_per_second": {"r²SCAN+rVV10": -0.3, "HSE06-D3(BJ)": -0.5, "rev-vdW-DF2": 0.4, "RPBE": null}, "spread_in_decades": 0.9}, {"celsius": 200, "log10_per_second": {"r²SCAN+rVV10": 2.2, "HSE06-D3(BJ)": 2.1, "rev-vdW-DF2": 2.8, "RPBE": null}, "spread_in_decades": 0.7}, {"celsius": 300, "log10_per_second": {"r²SCAN+rVV10": 3.9, "HSE06-D3(BJ)": 3.8, "rev-vdW-DF2": 4.4, "RPBE": null}, "spread_in_decades": 0.6}, {"celsius": 400, "log10_per_second": {"r²SCAN+rVV10": 5.1, "HSE06-D3(BJ)": 5.0, "rev-vdW-DF2": 5.5, "RPBE": null}, "spread_in_decades": 0.5}]}, {"of": "Backwards from the path's end over the saddle. The molecule can desorb instead, so this doesn't rank gases by how readily they react.", "rates": [{"celsius": 100, "log10_per_second": {"r²SCAN+rVV10": 10.6, "HSE06-D3(BJ)": 9.6, "rev-vdW-DF2": 10.5, "RPBE": null}, "spread_in_decades": 1.0}, {"celsius": 200, "log10_per_second": {"r²SCAN+rVV10": 10.9, "HSE06-D3(BJ)": 10.0, "rev-vdW-DF2": 10.8, "RPBE": null}, "spread_in_decades": 0.9}, {"celsius": 300, "log10_per_second": {"r²SCAN+rVV10": 11.0, "HSE06-D3(BJ)": 10.3, "rev-vdW-DF2": 11.0, "RPBE": null}, "spread_in_decades": 0.7}, {"celsius": 400, "log10_per_second": {"r²SCAN+rVV10": 11.1, "HSE06-D3(BJ)": 10.5, "rev-vdW-DF2": 11.1, "RPBE": null}, "spread_in_decades": 0.6}]}]}, "notes": ["HSE06-D3(BJ)'s exact exchange is on VASP's coarser grid (PRECFOCK = Fast). "], "states": {"about": "All of these are r²SCAN+rVV10's, unless a key names another method. An atom's number is its place in the cell, and a bonded neighbour is any atom within about 1.3 times the sum of the covalent radii, which at a saddle can be a mere contact. Energies count from the surface before the step, with any arriving gas far away. An imaginary wavenumber is from DFT's curvature along a direction that the optimiser's model gave, so its size is roughly a lower limit. Stiff vibrations are the harmonic ones above 1300 cm⁻¹, of the atoms around the reacting bonds alone. A slab's gap and edges are those of the whole thin slab at its k-points, surface states and underside included, so they aren't the material's own. Where a molecule has no bound empty level, its LUMO is a state of its box. The dipole is the whole cell's, and is positive where its positive end is on top. Bader's charges are from VASP's smooth valence density, in basins that critic2 found, and in tests lay up to 0.23 e from those of our DFT code (about 6% of Si's, and 10% of H's). ", "in_order": [{"state": "the surface before the step", "is": "a minimum", "lengths_Å": {"Zr112–Cl114": 2.38}, "stiff_vibrations_per_cm": [3560], "bonded_neighbours_Å": {"Zr112": "O98 1.93, O104 2.39, Cl113 2.35, Cl114 2.38, Cl115 2.41", "Cl114": "Zr112 2.38"}, "bader_charges_e": {"Zr112": 2.49, "Cl114": -0.63}, "gap_eV": {"r²SCAN+rVV10": 4.81, "HSE06-D3(BJ)": 5.75}, "band_edges_from_the_vacuum_eV": {"r²SCAN+rVV10": {"highest_filled": -8.28, "lowest_empty": -3.47}, "HSE06-D3(BJ)": {"highest_filled": -8.9, "lowest_empty": -3.15}}, "dipole_e_Å": -0.46}, {"state": "the arriving gas", "is": "a molecule of H₂S", "lengths_Å": {"S116–H117": 1.34}, "stiff_vibrations_per_cm": [2692, 2705], "bonded_neighbours_Å": {"S116": "H117 1.34, H118 1.34", "H117": "S116 1.34"}, "bader_charges_e": {"S116": 0.12, "H117": -0.06}, "homo_lumo_gap_eV": {"r²SCAN+rVV10": 6.15, "HSE06-D3(BJ)": 6.45}}, {"state": "the path's start", "is": "a minimum", "energy_eV": -0.53, "lengths_Å": {"H117–Cl114": 2.98, "Zr112–S116": 2.9, "S116–H117": 1.34, "Zr112–Cl114": 2.44}, "stiff_vibrations_per_cm": [2668, 2681, 3436], "bonded_neighbours_Å": {"Zr112": "O98 1.94, O104 2.39, Cl113 2.35, Cl114 2.44, Cl115 2.45, S116 2.90", "Cl114": "Zr112 2.44", "S116": "H118 1.34, H117 1.34, Zr112 2.90", "H117": "S116 1.34"}, "bader_charges_e": {"Zr112": 2.49, "Cl114": -0.66, "S116": 0.07, "H117": -0.01, "sum over the atoms from the gas": 0.08}, "gap_eV": {"r²SCAN+rVV10": 4.64, "HSE06-D3(BJ)": 5.57}, "dipole_e_Å": -0.07}, {"state": "the saddle", "is": "a saddle", "energy_eV": 0.44, "lengths_Å": {"H117–Cl114": 1.42, "Zr112–S116": 2.58, "S116–H117": 1.84, "Zr112–Cl114": 3.43}, "angles_deg": {"S116–H117–Cl114": 164, "Zr112–Cl114–H117": 54, "H117–S116–Zr112": 78, "Cl114–Zr112–S116": 63}, "stiff_vibrations_per_cm": [1414, 2660, 3459], "bonded_neighbours_Å": {"Zr112": "O98 1.95, O104 2.35, Cl113 2.34, Cl115 2.38, S116 2.58", "Cl114": "H117 1.42", "S116": "H118 1.34, Zr112 2.58", "H117": "Cl114 1.42"}, "bader_charges_e": {"Zr112": 2.46, "Cl114": -0.5, "S116": -0.41, "H117": 0.36}, "gap_eV": {"r²SCAN+rVV10": 3.69, "HSE06-D3(BJ)": 4.51}, "dipole_e_Å": -0.47}, {"state": "the path's end", "is": "a minimum", "energy_eV": 0.33, "lengths_Å": {"H117–Cl114": 1.33, "Zr112–S116": 2.51, "S116–H117": 2.1, "Zr112–Cl114": 4.99}, "stiff_vibrations_per_cm": [2251, 2660, 3490], "bonded_neighbours_Å": {"Zr112": "O98 1.94, O104 2.36, Cl113 2.34, Cl115 2.40, S116 2.51", "Cl114": "H117 1.33", "S116": "H118 1.34, Zr112 2.51", "H117": "Cl114 1.33"}, "bader_charges_e": {"Zr112": 2.44, "Cl114": -0.42, "S116": -0.46, "H117": 0.36}, "gap_eV": {"r²SCAN+rVV10": 3.87, "HSE06-D3(BJ)": 4.7}, "dipole_e_Å": -0.46}, {"state": "the surface after the step", "is": "a minimum", "lengths_Å": {"Zr112–S116": 2.5}, "stiff_vibrations_per_cm": [2649, 3483], "bonded_neighbours_Å": {"Zr112": "O98 1.94, O104 2.39, Cl113 2.35, Cl115 2.40, S116 2.50", "S116": "H118 1.35, Zr112 2.50"}, "bader_charges_e": {"Zr112": 2.43, "S116": -0.5}, "gap_eV": {"r²SCAN+rVV10": 3.92, "HSE06-D3(BJ)": 4.76}, "band_edges_from_the_vacuum_eV": {"r²SCAN+rVV10": {"highest_filled": -7.38, "lowest_empty": -3.46}, "HSE06-D3(BJ)": {"highest_filled": -7.91, "lowest_empty": -3.15}}, "dipole_e_Å": -0.43}, {"state": "the leaving gas", "is": "a molecule of HCl", "lengths_Å": {"H117–Cl114": 1.28}, "stiff_vibrations_per_cm": [2976], "bonded_neighbours_Å": {"Cl114": "H117 1.28", "H117": "Cl114 1.28"}, "bader_charges_e": {"Cl114": -0.29, "H117": 0.29}, "homo_lumo_gap_eV": {"r²SCAN+rVV10": 7.79, "HSE06-D3(BJ)": 8.31}}]}, "structures": {"about": "Positions in Å of the reacting groups and the atoms that hold them, with the vacuum along +z. The slab is periodic in its plane, so two bonded atoms may be printed a cell apart. The minima and saddles are r²SCAN+rVV10's.", "the path's start": "O98 1.62 11.25 13.84; O104 4.70 11.30 14.09; Zr112 2.72 11.45 15.43; Cl113 1.06 11.79 17.06; Cl114 3.03 9.06 15.83; Cl115 3.52 13.77 15.47; S116 4.68 11.57 17.56; H117 4.87 10.27 17.84; H118 5.76 11.63 16.77", "the saddle": "O98 1.71 11.18 13.87; O104 4.71 11.33 14.06; Zr112 2.81 11.51 15.44; Cl113 1.19 11.45 17.12; Cl114 2.37 8.12 15.48; Cl115 3.46 13.79 15.62; S116 4.33 10.16 17.03; H117 3.24 8.85 16.32; H118 5.36 9.88 16.22", "the path's end": "O98 1.67 11.20 13.83; O104 4.68 11.37 14.09; Zr112 2.73 11.76 15.36; Cl113 0.97 12.00 16.89; Cl114 3.06 6.80 15.74; Cl115 3.70 13.94 15.57; S116 3.71 9.97 16.82; H117 3.15 8.02 16.25; H118 4.91 9.84 16.24"}, "run_times": ["search for the lowest product with the learned potential PET-MAD and D3(BJ), 2 runs (117 to 118 atoms): 482 to 646 s each on 16 vCPUs (AMD EPYC).", "first guesses at the step's saddles with the learned potential PET-MAD and D3(BJ), 2 runs (117 to 118 atoms): 393 to 395 s each on 16 vCPUs (AMD EPYC).", "relaxations with a learned potential, and not DFT, 3 runs (115 to 118 atoms): 35 to 41 s each on one shared H100.", "checks of the proposed structures with the learned potential PET-MAD and D3(BJ), 3 runs (117 to 118 atoms): 30 to 265 s each on 8 vCPUs (AMD EPYC, Intel Xeon).", "r²SCAN+rVV10 relaxation in VASP, with the learned potential PET-MAD choosing the steps, 15 runs (112 to 118 atoms): 289 to 662 s each on 32 vCPUs (AMD EPYC, Intel Xeon).", "r²SCAN+rVV10 single point in VASP, after a rough start in RPBE, 18 runs (112 to 118 atoms): 233 to 885 s each on 32 vCPUs (AMD EPYC, Intel Xeon).", "r²SCAN+rVV10 relaxation of a molecule in VASP, with the learned potential PET-MAD choosing the steps, 3 runs (2 to 5 atoms): 68 to 318 s each on 8 vCPUs (AMD EPYC, Intel Xeon).", "r²SCAN+rVV10 single point of a molecule in VASP, after a rough start in RPBE, 3 runs (2 to 5 atoms): 72 to 165 s each on 8 vCPUs (AMD EPYC, Intel Xeon).", "search for the step's paths with the learned potential PET-MAD and D3(BJ) (118 atoms): 5,132 s on 16 vCPUs (AMD EPYC).", "searches for saddles and their ends with a learned potential, and not DFT, 3 runs (118 atoms): 19 to 416 s each on one shared H100.", "turning groups about their bonds, with no energies: 2 s on 4 vCPUs (AMD EPYC).", "r²SCAN+rVV10 search for saddles and their ends in VASP, with the learned potential PET-MAD choosing the steps (118 atoms): 29,580 s on 32 vCPUs (AMD EPYC).", "rev-vdW-DF2 single point in VASP, after a rough start in RPBE, 6 runs (115 to 118 atoms): 497 to 724 s each on 16 vCPUs (AMD EPYC, Intel Xeon).", "RPBE single point in VASP, after a rough start in RPBE, 6 runs (115 to 118 atoms): 170 to 594 s each on 16 vCPUs (AMD EPYC, Intel Xeon).", "HSE06-D3(BJ) single point in VASP, after a rough start in RPBE, 6 runs (115 to 118 atoms): 1,399 to 2,198 s each on 32 vCPUs (AMD EPYC, Intel Xeon).", "rev-vdW-DF2 single point of a molecule in VASP, after a rough start in RPBE, 2 runs (2 to 3 atoms): 35 to 44 s each on 8 vCPUs (Intel Xeon).", "RPBE single point of a molecule in VASP, after a rough start in RPBE, 2 runs (2 to 3 atoms): 17 to 30 s each on 8 vCPUs (Intel Xeon).", "HSE06-D3(BJ) single point of a molecule in VASP, after a rough start in RPBE, 2 runs (2 to 3 atoms): 25 to 36 s each on 8 vCPUs (Intel Xeon).", "r²SCAN+rVV10 force constants by finite differences in VASP, 5 runs (115 to 118 atoms): 2,651 to 8,021 s each on 32 vCPUs (AMD EPYC, Intel Xeon).", "r²SCAN+rVV10 force constants by finite differences in VASP, 2 runs (2 to 3 atoms): 243 to 723 s each on 8 vCPUs (AMD EPYC, Intel Xeon)."]}